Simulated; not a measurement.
{"formula": "CaFeSi", "space_group": "P4/nmm", "property": "magnetocrystalline anisotropy and orbital moments", "method": {"name": "r²SCAN with spin–orbit coupling, in the projected form, by second variation, summed by tetrahedra", "program": "dft", "known_error": "On 20 ferromagnetic metals in our tests, given their measured structures and orders, it had the measured easy direction for 16 and the anisotropy constant within a factor of two for 10, but another order can reverse its sign. r²SCAN has no unique form for spins that can tilt. On 60 random magnets with small cells, in the DFT code but with smearing, older PAW data and coarser k-meshes, the spin–orbit part in its multicollinear form, which we trust less, differed from the projected form's by a median of 21%, and had the other sign for 6. In the projected form, second variation came within 10% of self-consistent runs for 56 of the 58 of those that had both."}, "notes": ["In the calculated order, spins are opposed in half of the Fe–Fe pairs at 2.92 Å and in all at 4.13 Å. The real crystal's pattern can be another.", "The anisotropy is for 0 K, and includes the dipolar energy. We haven't tested the orbital moments against measurements.", "The remaining notes are on the crystal's structure and ground state.", "r²SCAN puts the magnetic metals Cr, Fe and Co too low in energy beside many of their compounds, so one that has been made can seem unstable, most of all where that element is among its competing phases.", "r²SCAN can give a metal moments that are too large, or that the real one lacks, and can choose the wrong order."], "caution": "The crystal's structure or ground state is in some doubt; see the notes after the results.", "values": {"anisotropy_constant_MJ_per_m3": 0.027, "anisotropy_energy_meV_per_magnetic_atom": 0.0098, "easy_axis": "c", "hard_axis": "[110]", "direction_is_clear_of_the_k_point_error": true, "orbital_moments_μB": {"spins along c": {"Fe": 0.053}, "spins along [1 −1 0]": {"Fe": 0.052}}}, "structure": {"origin_choice": 2, "cell": {"a": 4.133, "c": 6.747}, "sites": [["Ca", "2c", 0.25, 0.25, 0.3273], ["Fe", "2a", 0.75, 0.25, 0], ["Si", "2c", 0.25, 0.25, 0.8124]], "relaxed_in": "r²SCAN", "starting_structure": "a calculated one, made by putting other elements into a structure from the Materials Project or the Crystallography Open Database and relaxing it with the learned potential PET-OMat"}, "ground_state": {"method": "r²SCAN", "program": "dft", "energy_above_hull_meV_per_atom": 50, "magnetic_order": "antiferromagnetic"}, "notes_on_the_results": {"notes": ["Spin–orbit coupling is added to the collinear state by second variation. In r²SCAN the spin moments within atomic spheres are Fe ±2.56 μB.", "The easiest direction is c. Spins along [1 −1 0] cost 0.0098 meV per magnetic atom more, and along [110], the hardest, 0.0491. The barrier between the first two is K = 0.0272 MJ/m³, to within about 0.0040 from the k-points and how they are summed. The order has less symmetry than the crystal, and these directions are for one of its domains.", "In meV per magnetic atom, the energy along [1 −1 0] less that along c is made of +0.0367 from spin–orbit coupling in second variation with smearing, +0.0011 from removing the smearing and −0.0280 from the dipolar fields between the atoms (without a sample's shape). Half the change in each element's spin–orbit energy is Ca +0.0063, Fe +0.0341, Si −0.0043. That splits what two elements cause together equally between them, and would add up to the first part if second order were exact.", "Orbital moments are means over a site's atoms, projected on orthogonalised (Löwdin) atomic orbitals, in second variation, and positive where parallel to the atom's spin.", "The dipolar part is summed over the spin density of the run without spin–orbit coupling. It leaves out each atom's field on itself, taking an atom to be all the points that lie nearest to it. With touching spheres as the atoms, it would be −0.0258 meV per magnetic atom, in place of −0.0280.", "In its projected form, r²SCAN sees the spin density only along the direction that is being tested, so a tilt of the spins away from that direction has no exchange field.", "The finest k-mesh has 1,944 points. The directions' energies are summed on it by tetrahedra, which have no smearing but converge more slowly with the k-mesh. The density, the spin and orbital moments and the elements' shares have a Gaussian smearing of 0.1 eV. The PAW data and the cutoff, of 561 eV, are the defaults of the DFT code.", "The remaining notes are on the crystal's structure and ground state.", "In its magnetic order, a distortion strains the crystal by up to 1.4%, which is averaged out in the structure that is given."]}, "run_times": {"this_property": ["r²SCAN single point (12 atoms, 243 k-points, spin-polarised): 32 s on 4 vCPUs (Intel Xeon).", "NumPy and SciPy, dipolar sum over the spin density: 7 s on 4 vCPUs (Intel Xeon).", "r²SCAN single point with force-theorem magnetic anisotropy, continued from the converged state (12 atoms, 243 k-points, 1,944-point k-mesh for the non-self-consistent bands, spin-polarised): 8.3 min on 4 vCPUs (Intel Xeon).", "Together these used 36 vCPU-minutes."]}}